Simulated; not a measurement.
{"step": "CH3C(O)2CHC(CH3)O* → CH3C(CH)O* + CH3C(O)O*", "face": "Ir(211)", "about": "Part of a network of reactions for the thermal atomic layer deposition of Ir on itself. The slab was cut from the crystal at rev-vdW-DF2's lattice (a = 3.859 Å), and is 8.5 Å thick, with its lowest 50% of atoms held. It has (111) terraces three atoms wide, between (100) steps. In rev-vdW-DF2's tests of this slab with Cl, CO and an adatom, a finer k-mesh than the energies' moved an energy of adsorption by up to 0.008 eV (0.4%), a wider cell (where the site was the same) by 0.009 eV (0.5%), and more held layers by 0.02 eV (1.2%), where the percentages are of those energies' mean size.", "method": "Plane-wave PAW DFT in our DFT code. rev-vdW-DF2 made the structures and vibrations, from starts that learned potentials proposed, and r²SCAN+rVV10, optB88-vdW and RPBE are single points on those structures. optB88-vdW is close kin to rev-vdW-DF2, so their agreement shows little, and RPBE has no dispersion, so it binds large fragments too weakly. A star marks what is adsorbed. Each fragment is alone in its cell on a clean face, where a film that grows is crowded and rough. Energies are electronic, with no zero-point energy unless they say so. The slab is Ir72, with its lowest 36 atoms held, in a cell of 1.09 nm² by 27.5 Å, with a dipole correction. Its k-mesh is 2×2 shifted for structures and 3×3 shifted for energies, which are extrapolated from a Gaussian smearing of 0.2 eV. Each energy had a search for lower electronic states. rev-vdW-DF2's also tested for a magnet, and the other methods have spin only where it found one. Wavenumbers are with the slab held still, so by the reduced mass the stretch of a bond to one of its atoms is too low, by up to about half where that atom is much the lighter. Reactants and products are each at their lowest found, and apart, from runs that aren't among those timed here. Atoms count as bonded within 1.22 times the sum of their covalent radii plus 0.1 Å, and hollows of different stacking aren't told apart.", "search": "The learned potential PET-MAD began 18 scans and 40 guesses with the bonds half made, and refined the lowest, which it also tried at 24 other places. Another learned potential climbed from 32 copies of the lowest tops. DFT tried 2 of the lowest paths, and a lower one may exist. Moves between sites and conformers are taken to be faster than the step. One calculator jumped between all these structures, which is the likely cause of any warning on its trajectory's energy.", "known_errors": ["Against 15 barriers of small molecules on Ru, Rh, Ir and NiAl, derived from measurements (three are those of functionals that match molecular beams, one of them RPBE), the mean absolute error was 0.41 eV (46% of the mean size) in rev-vdW-DF2, 0.50 (55%) in r²SCAN+rVV10, 0.35 (39%) in optB88-vdW and 0.16 (18%) in RPBE. On average rev-vdW-DF2 put the 7 from the gas 0.56 eV (77%) too low, the 5 splittings on the surface 0.29 eV (31%) too low and the 3 recombinations 0.28 eV (22%) too high. In rev-vdW-DF2, 29 differences between them of over 0.2 eV (0.87 on average) were 58% off, and 86% had the right sign. So rev-vdW-DF2 missed our pass mark (0.2 eV and 25%, with differences under 50% off and 85% right in sign). RPBE met it. Trends between faces are barely tested. No measured case had a halogen, a precursor or a large ligand, or was on Mo or a silicide.", "A random 162 steps were searched again on PET-MAD alone, about three times as hard and from another seed. In rev-vdW-DF2 its top was over 0.1 eV lower (about 14% of a typical barrier) in 24, and that much higher in 11. Only 10 of the lower ones were converged saddles that lead to the products, and those were at most 0.5 eV lower.", "As a test of the program alone, VASP made r²SCAN+rVV10 single points on the same structures for 1099 steps of smaller fragments without spin. Its barriers differed from our DFT code's by a mean 0.004 eV (0.6% of their mean size), and by at most 0.03."], "outcome": "The top is a saddle that was converged on DFT's forces, with a negative curvature along its mode. DFT relaxations from its two sides gave the structures before and after it. Those could stop at 0.05 eV/Å, so either may be a shelf and no true minimum.", "top_above_the_reactants_eV": {"rev-vdW-DF2": 0.29, "r²SCAN+rVV10": 0.28, "optB88-vdW": 0.22, "RPBE": 0.31, "range": "0.09 eV, 33% of their mean size (0.07 eV without RPBE)"}, "reaction_energy_eV": {"rev-vdW-DF2": -1.66, "r²SCAN+rVV10": -1.78, "optB88-vdW": -1.69, "RPBE": -2.16, "range": "0.50 eV, 27% of their mean size (0.12 eV without RPBE)", "signs": "agree"}, "rates": {"about": "By transition-state theory, at kT/h over the highest in free energy of the top and the two sides, with no tunnelling, diffusion or count of equivalent paths. Where two fragments meet, a constant is per site, and is to be multiplied by both coverages. The adsorbate's atoms vibrate harmonically on a rigid slab, with imaginary modes and those under 50 cm⁻¹ raised to that, which understates the entropy of what is loosely bound.", "°C": [200, 300, 400], "forward": {"rev-vdW-DF2_zero_point_change_to_the_top_eV": -0.03, "rev-vdW-DF2_prefactor_over_the_top_at_300_°C_per_s": "1.5e+13", "log10_rate_constant_per_s": {"rev-vdW-DF2": [10.4, 10.9, 11.3], "r²SCAN+rVV10": [10.4, 11.0, 11.3], "optB88-vdW": [11.0, 11.5, 11.8], "RPBE": [10.1, 10.7, 11.1], "range": [0.9, 0.8, 0.7], "range_without_RPBE": [0.6, 0.6, 0.5]}}, "backward": {"rev-vdW-DF2_zero_point_change_to_the_top_eV": -0.01, "rev-vdW-DF2_prefactor_over_the_top_at_300_°C_per_s": "6.9e+10", "log10_rate_constant_per_s": {"rev-vdW-DF2": [-9.8, -6.2, -3.7], "r²SCAN+rVV10": [-10.9, -7.2, -4.5], "optB88-vdW": [-9.4, -5.9, -3.4], "RPBE": [-15.3, -10.8, -7.6], "range": [5.9, 4.9, 4.2], "range_without_RPBE": [1.5, 1.3, 1.1]}}}, "in_rev-vdW-DF2": {"apart": {"CH3C(O)2CHC(CH3)O*": "C to 1 Ir (×2); O to 1 Ir (×3)", "CH3C(O)O*": "O to 1 Ir (×2)", "CH3C(CH)O*": "C to 2 Ir; O to 1 Ir"}, "along_the_path": {"before": {"eV_against_the_top_on_the_structures_mesh": -0.26, "parting_C7–C9_Å": 1.6, "bonded": "O to 1 Ir (×3); C to 1 Ir"}, "top": {"eV_against_the_top_on_the_structures_mesh": 0.0, "parting_C7–C9_Å": 2.03, "bonded": "O to 1 Ir (×3); C to 1 Ir"}, "after": {"eV_against_the_top_on_the_structures_mesh": -1.24, "parting_C7–C9_Å": 4.42, "bonded": "O to 1 Ir (×3); C to 2 Ir"}}, "at_the_top": {"bonds_to_the_slab_Å": {"O6–Ir(s)": [2.08], "C7–Ir(s)": [2.06], "O14–Ir(s)": [1.98], "O15–Ir(s)": [1.99]}, "own_bonds_Å": {"C1–C5": 1.5, "C5–O6": 1.28, "C5–C7": 1.43, "C9–C10": 1.51, "C9–O14": 1.34, "C9–O15": 1.34}, "bader_charge_e": -0.98, "bader_charges_e": {"C1": 0.01, "C5": 0.74, "O6": -1.04, "C7": -0.18, "C9": 1.24, "C10": 0.04, "O14": -1.01, "O15": -1.01}, "work_function_eV": {"clean": 5.53, "with_it": 4.81}, "d_band_centre_of_the_bonded_atoms_when_clean_eV": -2.09, "largest_move_of_a_slab_atom_Å": 0.14, "wavenumbers_cm-1": "431i 80 108 133 146 170 201 211 223 256 259 312 330 364 498 570 578 583 628 672 831 888 910 957 970 990 1011 1105 1152 1204 1291 1330 1347 1371 1412 1420 1428 1433 2892 2958 2991 3015 3030 3055 3065", "structure_Å": "C1 0.00 0.00 3.01; H2 -0.57 -0.86 2.60; H3 0.83 -0.41 3.60; H4 -0.68 0.58 3.64; C5 0.51 0.79 1.84; O6 1.57 0.31 1.30; C7 -0.15 1.97 1.39; H8 -1.13 2.15 1.84; C9 0.88 3.41 2.38; C10 0.69 3.17 3.86; H11 -0.38 3.13 4.11; H12 1.14 4.01 4.40; H13 1.19 2.24 4.17; O14 2.14 3.21 1.97; O15 0.23 4.50 1.96; Ir(s) 2.14 0.75 -0.66; Ir(s) 0.01 2.47 -0.60; Ir(s) 2.55 3.35 0.04; Ir(s) 0.31 5.07 0.06"}}, "run_times": ["a search for a fragment's poses with the learned potential PET-MAD (87 atoms): 1,041 s on 16 vCPUs (Intel Xeon).", "a search for a step's saddles with the learned potential PET-MAD (87 atoms): 1,564 s on 16 vCPUs (AMD EPYC).", "rev-vdW-DF2 search for a saddle and its ends in our DFT code, with the learned potential PET-MAD choosing the steps (87 atoms): 1,918 s on 16 vCPUs (Intel Xeon).", "rev-vdW-DF2 relaxation of a slab in our DFT code (72 atoms): 37 s on 16 vCPUs (AMD EPYC).", "rev-vdW-DF2 single point on a slab in our DFT code, with a search for lower electronic states, 3 runs (72 to 87 atoms): 43 to 546 s each on 16 vCPUs (AMD EPYC).", "r²SCAN+rVV10 single point on a slab in our DFT code, with a search for lower electronic states, 2 runs (72 to 87 atoms): 302 to 305 s each on 16 vCPUs (AMD EPYC).", "optB88-vdW single point on a slab in our DFT code, with a search for lower electronic states, 2 runs (72 to 87 atoms): 73 to 76 s each on 16 vCPUs (AMD EPYC).", "RPBE single point on a slab in our DFT code, with a search for lower electronic states, 2 runs (72 to 87 atoms): 53 to 63 s each on 16 vCPUs (AMD EPYC).", "searches for saddles and their ends with a learned potential, and not DFT (87 atoms): 33 s on one shared H100.", "rev-vdW-DF2 force constants of an adsorbate by finite differences in our DFT code, 3 runs (87 atoms): 1,292 to 1,705 s each on 16 vCPUs (Intel Xeon)."]}